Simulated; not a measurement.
{"formula": "Ni3(PO4)2", "space_group": "P2_1/c", "property": "magnetic ordering temperature, exchange couplings and magnons", "method": {"name": "r²SCAN+U (U = 2.4 eV on Ni) fit to collinear orders' energies, with a classical Monte Carlo", "program": "The DFT code and UppASD 6.0.2", "known_error": "On oxides and fluorides with a U it was mostly too low, and came within a quarter of the measured ordering temperature for 7 of 9 in our first test but only 1 of 11 in a second, where it gave 0.1 to 2 times the measured one, and it was far too high for a ferromagnetic iodide."}, "notes": ["These values belong to the calculated collinear order, which may well not be the real one, and another order would have others.", "The couplings are from the energies of collinear orders, with the relaxed crystal held. 23 runs were made, in cells of up to 52 atoms. The k-meshes have 16 to 36 points.", "The Curie–Weiss temperature is much rougher than an ordering temperature, and can have the wrong sign where couplings compete.", "With the same couplings, quantum spins S would have mean-field and Curie–Weiss temperatures (S + 1)/S times as large as these classical ones.", "With a U the couplings and magnons may still be too strong. Classical spins order too low, which can hide that in the temperature.", "An element's sites are numbered as they come in the structure.", "The remaining notes are on the crystal's structure and ground state.", "In our tests on oxides of divalent Mn or Ni, the gap in r²SCAN with a U was mostly too narrow, by up to 1.8 eV.", "r²SCAN+U can choose the wrong magnetic order, or give one to a crystal that really has none."], "caution": "Some of these results are doubtful; see the notes after them.", "values": {"curie_temperature_K": null}, "structure": {"cell": {"a": 5.833, "b": 4.705, "c": 10.119, "beta": 91.08}, "sites": [["Ni", "2a", 0, 0, 0], ["Ni", "4e", 0.2576, 0.0134, 0.7261], ["P", "4e", 0.249, 0.578, 0.9052], ["O", "4e", 0.0341, 0.7345, 0.838], ["O", "4e", 0.2325, 0.2452, 0.3986], ["O", "4e", 0.2437, 0.6921, 0.0478], ["O", "4e", 0.4488, 0.7003, 0.827]], "relaxed_in": "r²SCAN+U (U = 2.4 eV on Ni)", "starting_structure": "a measured one from the Crystallography Open Database"}, "measured": ["The measured magnetic order is antiferromagnetic, at low temperature (quoted by Bera et al., arXiv:1605.08210, 2016).", "The measured Néel temperature is about 17.1 K (quoted by Bera et al., arXiv:1605.08210, 2016).", "A real order can be non-collinear, or repeat over a longer distance than any of the few arrangements that are calculated."], "ground_state": {"method": "r²SCAN+U", "program": "dft", "energy_above_hull_meV_per_atom": 0, "magnetic_order": "ferrimagnetic", "kind_of_order_is_decided_in_this_method": false}, "notes_on_the_results": {"notes": ["The fit is too poor for any of the figures below to be given as a value. Such a misfit comes from couplings of more than two spins, from orbitals that are filled differently in different orders, or from longer couplings than could be fitted.", "They are fitted to E = −Σ J e·e over pairs of unit vectors, so a positive J favours parallel spins. There are 7 couplings, out to 4.7 Å, which take in those of longer bonds. Of the couplings, 4 are too small to tell from none, and taken as none. The fit misses the energies by 0.96 meV per spin, where those energies span 6.1 meV per spin. The spins are Ni1 2.0 and Ni2 2.0 μB, by the orders' net moments.", "The chief couplings in meV, each with the first atom's number of such neighbours and how their spins lie: Ni2–Ni2 −1.46 (2 at 3.70 Å, opposed), −1.23 (2 at 3.85 Å, opposed), −1.14 (2 at 4.71 Å, parallel).", "All of one atom's couplings add up to: Ni1 0.00, Ni2 +3.09 meV. In such a sum each counts as positive where it favours this order. In the model, parallel spins lie 3.6 meV per spin above this order, with the structure held.", "Cooled in UppASD, the model ends in a spiral or canted state, 0.26 meV per spin below this order. That gain is 20.0% of the cooled state's energy. In that state the Ni2–Ni2 pairs at 3.70 Å that are opposed in this order have a mean cosine of −0.59, and the Ni2–Ni2 pairs at 4.71 Å that are parallel in this order have a mean cosine of −0.31. The gain is under twice what the fit misses its own energies by, so it doesn't show which state is really lower.", "In a classical Monte Carlo (UppASD) the cooled state orders at 4.6 K, against 15 K in mean field. That state isn't the collinear order that was calculated. Its layers or chains are hardly coupled, or their couplings cancel, and a lone layer or chain of such spins never quite orders. So the Monte Carlo's figure is only an estimate: the temperature at which the order spreads across the finite sample that was simulated, or across one of its layers. Whether and where the real crystal orders would depend on its anisotropy and on quantum fluctuations, which are left out. The Curie–Weiss temperature is −20 K. In a ferrimagnet the Curie–Weiss temperature describes only the susceptibility far above the transition, and says little about the transition itself.", "The remaining notes are on the crystal's structure and ground state.", "The magnetic order is undecided, since the lowest states are too close to rank with confidence.", "The gap depends on the order: in r²SCAN+U and on the same k-points, another state, with opposed spins and no net moment, has a gap that is 0.06 eV wider."]}, "run_times": {"this_property": ["r²SCAN+U single point, 23 runs (spin-polarised): from 16 s (26 atoms, 36 k-points) to 67 s (52 atoms, 18 k-points) on 16 vCPUs, summing to 14 min.", "UppASD, classical Heisenberg Monte Carlo temperature scan with the model's ground state (6 spins and 12 couplings per cell, supercells of some thousands of spins): 35 s on 16 vCPUs (Intel Xeon).", "Together these used 3.9 vCPU-hours."]}}